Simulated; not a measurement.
{"formula": "Ba3HfV2O9", "space_group": "C2", "property": "magnetic ordering temperature, exchange couplings and magnons", "method": {"name": "r²SCAN+U (U = 1 eV on V) fit to collinear orders' energies, with a classical Monte Carlo", "program": "The DFT code and UppASD 6.0.2", "known_error": "On oxides and fluorides with a U it was mostly too low, and came within a quarter of the measured ordering temperature for 7 of 9 in our first test but only 1 of 11 in a second, where it gave 0.1 to 2 times the measured one, and it was far too high for a ferromagnetic iodide."}, "notes": ["These values belong to the calculated collinear order, which may well not be the real one, and another order would have others.", "The couplings are from the energies of collinear orders, with the relaxed crystal held. 19 runs were made, in cells of up to 60 atoms. The k-meshes have 12 to 24 points.", "The model leaves out anisotropy, which can hold a collinear order against a small gain.", "The Curie–Weiss temperature is much rougher than an ordering temperature, and can have the wrong sign where couplings compete.", "A coupling's neighbours are the number of such pairs that an atom of its first site has, on average.", "With the same couplings, quantum spins S would have mean-field and Curie–Weiss temperatures (S + 1)/S times as large as these classical ones.", "With a U the couplings and magnons may still be too strong. Classical spins order too low, which can hide that in the temperature.", "The values leave out spin–orbit coupling.", "The remaining notes are on the crystal's structure and ground state.", "r²SCAN+U can choose the wrong magnetic order, or give one to a crystal that really has none.", "A U can give moments to a compound with one d electron that really has none, as it does the metal SrVO₃, and VO₂, whose ions really pair.", "With a U, an order of the d orbitals can distort a crystal far more than it really does."], "caution": "Some of these results are doubtful; see the notes after them.", "values": {"neel_temperature_K": null, "mean_field_temperature_K": null, "curie_weiss_temperature_K": 23, "model_keeps_the_order": false, "magnon_bandwidth_meV": null, "mean_spins_with_what_they_induce_μB": {"V": 1.0}, "chief_couplings": [{"pair": "V–V", "distance_Å": 4.01, "neighbours": 1, "spins": "parallel", "J_meV": 6.62}, {"pair": "V–V", "distance_Å": 4.05, "neighbours": 2, "spins": "opposed", "J_meV": 2.99}, {"pair": "V–V", "distance_Å": 5.72, "neighbours": 2, "spins": "opposed", "J_meV": -3.96}, {"pair": "V–V", "distance_Å": 5.76, "neighbours": 2, "spins": "parallel", "J_meV": 0.62}]}, "structure": {"cell": {"a": 9.93, "b": 5.694, "c": 7.002, "beta": 90.55}, "sites": [["Ba", "2a", 0, 0, 0], ["Ba", "4c", 0.1668, 0.4994, 0.328], ["Hf", "2b", 0, 0.998, 0.5], ["V", "4c", 0.1633, 0.49, 0.8342], ["O", "2a", 0, 0.5068, 0], ["O", "4c", 0.0836, 0.2579, 0.6727], ["O", "4c", 0.0883, 0.7419, 0.6778], ["O", "4c", 0.171, 0.9999, 0.3314], ["O", "4c", 0.2457, 0.2853, 0.9914]], "relaxed_in": "r²SCAN+U (U = 1 eV on V)", "starting_structure": "a calculated one from the Alexandria database"}, "ground_state": {"method": "r²SCAN+U", "program": "dft", "energy_above_hull_meV_per_atom": 50, "magnetic_order": "antiferromagnetic"}, "notes_on_the_results": {"notes": ["They are fitted to E = −Σ J e·e over pairs of unit vectors, so a positive J favours parallel spins. There are 7 couplings, out to 5.8 Å, which take in those of longer bonds. Of the couplings, 3 are too small to tell from none, and taken as none. The fit misses the energies by 0.26 meV per spin, where those energies span 16 meV per spin. So large a misfit could hide weak couplings that matter, so the results are rough.", "All of one atom's couplings add up to: V +9.80 meV. In such a sum each counts as positive where it favours this order. In the model, parallel spins lie 1.9 meV per spin above this order, with the structure held.", "Cooled in UppASD, the model ends in a spiral or canted state, 0.95 meV per spin below this order. That gain is 16.2% of the cooled state's energy. In that state the V–V pairs at 4.01 Å that are parallel in this order have a mean cosine of +0.50, and the V–V pairs at 4.05 Å that are opposed in this order have a mean cosine of +0.29.", "In a classical Monte Carlo (UppASD) the cooled state orders at 15 K, against 45 K in mean field. Since that state isn't the collinear order that was calculated, neither of its temperatures is given as a value.", "The remaining notes are on the crystal's structure and ground state.", "The crystal's relaxation began in space group P-3m1 with 15 atoms in the primitive cell, and didn't keep that symmetry.", "The lowest calculated mixture of competing phases rests on the fitted energy of V, with which that metal's compounds are usually off by 0.1 eV for each of its atoms, and seldom by over 0.3. Alloys and other metal-rich compounds of V are left out in r²SCAN+U, and one of them might lower the mixture."]}, "run_times": {"this_property": ["r²SCAN+U single point, 19 runs (spin-polarised): from 20 s (30 atoms, 24 k-points) to 52 s (60 atoms, 12 k-points) on 16 vCPUs (AMD EPYC), summing to 13 min.", "UppASD, classical Heisenberg Monte Carlo temperature scan with the model's ground state (4 spins and 14 couplings per cell, supercells of some thousands of spins): 23 s on 16 vCPUs (Intel Xeon).", "Together these used 3.4 vCPU-hours."]}}